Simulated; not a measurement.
{"formula": "La3Mn2N6", "space_group": "I4/mmm", "property": "relaxed structure and formation energy", "method": {"name": "r²SCAN", "program": "dft", "known_error": "On magnetic metals in our tests, it missed measured formation enthalpies by 0.08 eV per atom and volumes by 2% on average. Its competing phases and elements may have used any of our builds. Put on one zero, their energies agreed within 0.13 meV per atom in nine of ten, but about one magnetic run in fifty ended in another state."}, "notes": ["A learned potential took the relaxation's first steps, and DFT finished it. No distortion of lower symmetry was looked for, except any that an order of spins or orbitals brings, so the crystal may be unstable against one.", "The hull is built from a list of measured and predicted phases of these elements, in the same method. Most of those were relaxed by a learned potential and then loosely by DFT, which in a few left the potential's cell as it was.", "In our tests the cohesive energies of 22 transition metals missed by 0.4 eV per atom on average, and a compound carries its elements' errors in proportion.", "The states at the Fermi level are averaged over about 0.1 eV.", "A label such as La1 counts that element's sites, in the structure's order.", "Our list of phases has no other structure of this formula, so none was compared.", "r²SCAN can give a metal moments that are too large, or that the real one lacks, and can choose the wrong order."], "structure": {"cell": {"a": 3.858, "c": 20.177}, "sites": [["La", "2a", 0, 0, 0], ["La", "4e", 0, 0, 0.1798], ["Mn", "4e", 0, 0, 0.3951], ["N", "4e", 0, 0, 0.3054], ["N", "8g", 0, 0.5, 0.0868]], "relaxed_in": "r²SCAN", "before_relaxation": {"source": "a calculated one from the Alexandria database", "space_group": "I4/mmm", "cell": {"a": 3.856, "c": 20.076}, "sites": [["La", "2a", 0, 0, 0], ["La", "4e", 0, 0, 0.1792], ["Mn", "4e", 0, 0, 0.3964], ["N", "4e", 0, 0, 0.3055], ["N", "8g", 0, 0.5, 0.0865]]}}, "values": {"formation_energy_eV_per_atom": -1.12, "energy_above_hull_meV_per_atom": 36, "cohesive_energy_eV_per_atom": 5.39, "band_gap_eV": 0.0, "states_at_fermi_level_per_eV_per_atom": 0.35, "unenhanced_sommerfeld_coefficient_mJ_per_K2_per_mol_of_atoms": 0.82, "density_g_per_cm3": 6.75, "volume_Å3_per_atom": 13.65, "magnetic_order": "antiferromagnetic", "kind_of_order_is_decided_in_this_method": true, "net_moment_μB_per_formula_unit": 0.0, "dimensions_of_bonding": 3, "is_polar": false, "nearest_neighbours_Å": {"Mn–N": 1.81, "La–N": 2.53}, "neighbours": {"La1": "8 N at 2.61 Å, 8 Mn at 3.45 Å and 6 La (2 at 3.63 and 4 at 3.86 Å) [distorted LaN₈ cube]", "La2": "9 N (1 at 2.53, 4 at 2.69 and 4 at 2.74 Å), 4 Mn at 3.12 Å and 9 La (1 at 3.63, 4 at 3.86 and 4 at 3.93 Å)", "Mn": "5 N (1 at 1.81 and 4 at 1.96 Å) and 8 La (4 at 3.12 and 4 at 3.45 Å)", "N1": "1 Mn at 1.81 Å and 5 La (1 at 2.53 and 4 at 2.74 Å)", "N2": "2 Mn at 1.96 Å (159° apart) and 4 La (2 at 2.61 and 2 at 2.69 Å)"}, "shortest_distances_of_other_pairs_Å": {"Mn–Mn": 3.86}, "lowest_mixture_of_other_formulas": [{"formula": "La2MnN4", "space_group": "Pnma", "share_of_atoms": 0.636, "formation_energy_eV_per_atom": -1.161, "structure_is_from": "Alexandria"}, {"formula": "LaMnN2", "space_group": "Pmmn", "share_of_atoms": 0.364, "formation_energy_eV_per_atom": -1.147, "structure_is_from": "our own calculations"}], "energy_above_that_mixture_meV_per_atom": 36}, "notes_on_the_results": {"notes": ["Through its 8 N, La1 shares faces with 2 La, edges with 4 La and 8 Mn, and corners with 8 La. Through its 9 N, La2 shares faces with 5 La and 4 Mn, edges with 4 La, and corners with 8 La and 1 Mn. Through its 5 N, Mn shares faces with 4 La, edges with 4 La, and corners with 1 La and 4 Mn (Mn–N–Mn 159°).", "The formation energy is relative to double hcp La, antiferromagnetic δ-Mn (lower in r²SCAN than its usual form) and N₂ molecules.", "The relaxed crystal is itself among the listed phases, one built by analogy with a form of La₃V₂N₆."]}, "run_times": {"relaxation_and_ground_state": ["The learned potential PET-OMat, first guess at the structure, which DFT may not use (11 atoms): 9 s on 4 vCPUs (AMD EPYC).", "r²SCAN single point, 14 runs (11 atoms): from 7 s (243 k-points, light settings) to 17 s (392 k-points, spin-polarised, light settings) on 4 vCPUs (AMD EPYC), summing to 3.1 min.", "r²SCAN single point, 11 runs (spin-polarised): from 8 s (22 atoms, 100 k-points, light settings) to 18 s (22 atoms, 196 k-points, light settings) on 16 vCPUs (AMD EPYC), summing to 2.3 min.", "r²SCAN relaxation, 2 runs (11 atoms, 256 k-points, spin-polarised): 14 s (7 steps) and 16 s (6 steps) on 16 vCPUs (AMD EPYC).", "r²SCAN single point with band energies (11 atoms, 675 k-points, bands at 157 k-points, spin-polarised): 28 s on 16 vCPUs (AMD EPYC).", "Together these used 65 vCPU-minutes."]}}